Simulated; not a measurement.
{"formula": "Pd7Au5", "space_group": "C2/m", "property": "optical response and colour of a metal", "method": {"name": "r²SCAN", "program": "dft", "known_error": "In our tests on 21 metals, its reflectance near 633 nm missed the measured one by 4 percentage points in the median, but by 19 to 28 in copper, TiN and AuAl₂, and in an earlier test by 38 in VN."}, "notes": ["The spectrum is that of independent particles, without local fields or spin–orbit coupling. The free electrons' damping isn't calculated, but taken as 0.1 eV. The transitions between bands are smeared by 0.1 eV, and their lifetimes, which would smooth peaks and dips, are left out.", "A reflectance is a flat surface's at normal incidence, and the colour is that of its mirror reflection in daylight. They and ε are means over polarisations. The film is free-standing and has that mean ε, and the sunlight is AM1.5G. The sphere is far smaller than the wavelength, and a value for a range is a mean over photon energy.", "r²SCAN puts the filled d bands of Au too high, so any transitions from them begin too low, in a true metal by some tenths of an eV.", "The lowest plasmon is taken as the first energy at which ε₁ rises through zero with an ε₂ under 2, or under 5 if that zero is sharp. The strongest peak of energy loss can lie far higher. Over 8 eV ε₁ often grazes zero, so the plasmon can be many eV wide, and another zero could have counted. Its energy hasn't been tested against measurement."], "structure": {"cell": {"a": 14.647, "b": 2.819, "c": 10.53, "beta": 117.87}, "sites": [["Pd", "2a", 0, 0, 0], ["Pd", "4i", 0.1385, 0, 0.7484], ["Pd", "4i", 0.1661, 0, 0.4985], ["Pd", "4i", 0.4727, 0, 0.7494], ["Au", "2d", 0, 0.5, 0.5], ["Au", "4i", 0.1943, 0, 0.2538], ["Au", "4i", 0.336, 0, 0.0033]], "relaxed_in": "r²SCAN", "starting_structure": "a calculated one from the Alexandria database"}, "values": {"unscreened_plasma_energy_of_free_electrons_eV": 4.82, "least_unscreened_plasma_energy_over_polarisations_eV": 3.85, "polarisation_of_plasmon_and_onset": "in the direction in which the crystal conducts best", "lowest_plasmon_eV": 23.03, "interband_onset_eV": null, "reflectance_percent": {"450 nm": 57, "550 nm": 61, "633 nm": 63, "650 nm": 63}, "permittivity_at_633_nm": {"ε1": -8.2, "ε2": 19}, "interband_ε2": {"0.5 eV": 72, "0.75 eV": 53, "1 eV": 38, "1.25 eV": 30, "1.5 eV": 25, "2 eV": 18, "3 eV": 10, "5 eV": 5.1}, "plasmonic_quality_−ε1/ε2_at_633_nm": 0.44, "colour_CIELAB": {"L*": 82, "a*": 0, "b*": 4, "C*": 4}, "sunlight_absorbed_by_an_opaque_piece_percent": 34, "daylight_through_a_10_nm_film_percent": 25, "width_of_hyperbolic_range_eV": 0.0, "absorption_of_a_small_sphere_in_water_um2_per_um3": {"400 to 700 nm": 19, "700 to 1350 nm": 4.6}, "mean_interband_ε2_from_800_to_2500_nm": 41}, "ground_state": {"method": "r²SCAN", "program": "dft", "energy_above_hull_meV_per_atom": 36, "magnetic_order": "none"}, "notes_on_the_results": {"notes": ["The free electrons' plasma energy is 4.82 eV (5.4 along b, 5.0 at 8° from a and 3.9 nearly perpendicular to the ab plane). The plasmon is given for light polarised in the direction in which the crystal conducts best. That polarisation's ε₁ first rises through zero at 6.94 eV, but with an ε₂ of 3.3 that is too damped to count as a plasmon. With such a loss a zero counts only if its width is under a fifth of its energy, and this one's width is 5.97 eV. The lowest zero that is sharp, or has little loss, is the plasmon at 23.03 eV.", "For light polarised in the direction in which the crystal conducts best, the ε₂ of the transitions between bands is already over 1 at 0.3 eV, the lowest energy that is looked at, so no onset is given. A clear window, in which it stays under 1 just above the plasmon, is looked for only where the plasmon lies under 5 eV.", "The absorption of a small sphere of it in water has no strong, clear peak between 0.5 and 5 eV, but rises to 88 μm² per μm³ by 5 eV. The sphere's plasmon needs ε₁ near −3.5 and a small ε₂.", "From 6.35 eV to 6.93 eV, ε₁ is negative for one polarisation and positive for another. But to count as hyperbolic it has to be larger in size than ε₂ in both, and no such range is 0.05 eV wide. Within that stretch it comes nearest at 6.71 eV, where ε is −0.23 + 3.5i along b and 0.23 + 3.5i at 59° from c."]}, "run_times": {"this_property": ["r²SCAN single point with independent-particle optics (12 atoms, 300 k-points, 209 bands, k·p interpolation between the k-points): 1.9 min on 16 vCPUs (AMD EPYC)."]}}